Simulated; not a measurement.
{"material": "amorphous SiO₂/largely crystalline HfO₂ with an oxide layer of Ga", "family": "dipole layers between amorphous silica and largely crystalline hafnia", "design": {"dopant": "Ga", "codopant": null, "share": 50}, "added_cations_1e14_per_cm2": {"Ga": 7.26}, "method": "Learned potentials made this structure. NEP89 quenched the two films, and PET-MAD relaxed them, and then, with every mass set to 25 u, melted the middle of the stack at 5000 K, held it at 3200 K for 4.5 ps, cooled it to 1400 K in 9 ps and then to 100 K, and relaxed it. r²SCAN at 500 eV (PAW, Γ point, dipole correction) then relaxed it for up to 12 steps, towards 0.12 eV/Å. Atoms tagged 0 stayed where the potentials put them, and those tagged 2 moved as one body. The undoped stacks' and crystalline oxides' values were calculated beforehand in the DFT code, with the same PAW files. A threshold shift is the vacuum step of a blank, which is the same stack with a layer of HfO₂, less this stack's.", "check_against_measurements": "This method missed its check: for six elements, differences between mean shifts were 0.32 V off, where 0.25 was allowed and predicting no change gives 0.44. That supports a large change's direction, and not its size. The other quantities are unchecked. No measured shift was compared for Ga.", "limits": "There is no silicon channel, gate metal or fixed charge, and the layer was put at the interface by hand. The potentials have no explicit long-range electrostatics. PET-MAD's energies favour large dipoles more than r²SCAN's do, so it probably exaggerates differences between layers. The slab's free faces can set its gap. The melt's height is fixed by an assumed volume for each oxide, which the added thickness mostly repeats.", "note": "This is one small glass. Its step scatters from glass to glass by 0.6 to 1.2 V, depending on the layer, so only the mean of many is a prediction. A state's shares are as the DFT code divides it among the atoms, and another division would give other shares.", "zero_of_the_shifts": "The blank only adds HfO₂ to HfO₂, which should shift nothing, yet its vacuum step lies 0.26 ± 0.05 V from that of the stack with no layer, for an unknown cause. So the zero of these shifts is unsure by about that much, and those from the blank were mostly more negative than the measured ones.", "threshold_shift_of_all_cells_V": {"mean": 0.137, "standard_error": 0.067, "cells": 128, "mean_from_the_stack_with_no_layer": 0.402}, "r2SCAN": {"vacuum_step_hafnia_less_silica_eV": -1.188, "slab_gap_eV": 4.245, "highest_filled_state_shares": {"Si": 0.0, "O": 0.94, "Hf": 0.05, "Ga": 0.01}, "lowest_empty_state_shares": {"Si": 0.03, "O": 0.57, "Hf": 0.12, "Ga": 0.28}, "threshold_shift_V": -0.352, "largest_force_left_eV_per_angstrom": 0.018, "dopants": {"Ga": {"effective_coordination_number": 4.21, "oxygen_bond_angstrom": 1.873, "share_of_its_oxygens_on_Si": 0.31, "share_of_its_oxygens_on_Hf": 0.73}}, "Si_O_Si_bridges": 41, "oxygens_on_one_Si": 14, "O_O_bonds": 0}, "structure_from_the_learned_potentials": {"cell_angstrom": [10.5, 10.5, 29.0], "elements": "Si O Si O O O O Si Si Si O Si Si O O O O O Si O O O Si Si O O Si O O Si Si O Si O O O O O Si O O Si O O O O O Si Si O O O O Si Si O O O O O O Si Si O O O O Si O Si O O O Hf Hf O Hf Hf O Hf Hf O O O O O O O O O Hf Hf Hf O O O O O O O Hf Hf Hf Hf O O O O Hf O O O Hf O O Hf O O O O O Hf O O O O O Hf O O O O Hf O Hf Hf Hf Hf O O O O O Hf O O O O O Ga Ga O O O Ga Ga O O Ga O Ga Ga O Ga", "tags": "11111001000011011001110101010110000100111000010100101100000111001011101122211121121121111122211112121112121211111212221211212212111211111211122111111111111111111111", "positions_angstrom": [[7.482, 5.785, 9.92], [0.384, 9.736, 12.195], [1.721, 4.172, 10.723], [4.323, 3.06, 12.365], [7.342, 0.443, 10.018], [4.228, 0.771, 6.101], [3.615, 0.023, 8.456], [10.384, 6.4, 10.223], [8.544, 1.323, 6.217], [1.654, 8.799, 6.721], [7.317, 7.693, 6.198], [6.32, 3.353, 6.253], [2.953, 2.447, 12.91], [7.568, 4.171, 9.65], [10.498, 6.438, 8.642], [6.43, 6.223, 11.141], [8.809, 6.444, 10.546], [3.289, 8.769, 6.552], [4.272, 9.977, 7.071], [5.49, 9.462, 11.038], [2.298, 8.377, 12.874], [7.775, 9.727, 12.461], [1.027, 1.058, 5.932], [6.164, 3.457, 9.161], [3.034, 5.487, 8.118], [5.762, 2.467, 10.346], [7.544, 6.204, 6.841], [0.787, 7.646, 10.691], [8.376, 9.32, 8.081], [5.788, 2.643, 11.944], [9.993, 2.224, 13.464], [3.107, 3.1, 7.227], [0.102, 6.146, 7.062], [7.594, 2.522, 5.668], [7.888, 10.376, 5.801], [10.049, 1.674, 11.88], [9.104, 5.886, 6.534], [1.35, 9.315, 8.263], [4.008, 2.698, 15.733], [9.801, 10.413, 9.907], [0.403, 5.069, 10.987], [2.081, 4.222, 7.762], [1.308, 1.248, 7.538], [0.946, 4.78, 6.755], [2.177, 1.953, 5.154], [1.834, 3.138, 11.95], [8.712, 1.345, 7.861], [6.723, 10.384, 11.399], [7.343, 9.203, 6.801], [6.665, 4.953, 6.26], [10.353, 6.093, 15.573], [1.139, 9.95, 5.674], [8.417, 2.006, 14.101], [3.891, 5.67, 9.461], [8.544, 0.18, 8.985], [5.803, 9.532, 7.193], [6.145, 2.661, 7.731], [0.892, 7.412, 6.413], [7.179, 6.339, 8.42], [10.244, 3.786, 13.664], [1.528, 3.624, 9.195], [0.255, 0.451, 11.061], [2.012, 0.276, 8.649], [4.918, 3.121, 5.416], [3.056, 5.094, 10.735], [10.025, 1.533, 5.572], [1.629, 0.704, 10.186], [0.862, 8.079, 12.238], [5.147, 4.697, 9.168], [3.613, 2.255, 5.927], [4.237, 7.196, 9.762], [0.748, 8.8, 15.103], [2.103, 9.605, 21.997], [9.109, 7.933, 23.127], [0.37, 5.497, 21.519], [0.394, 8.879, 19.787], [9.072, 2.597, 20.938], [2.21, 8.275, 16.338], [9.119, 4.507, 22.024], [1.754, 10.182, 13.879], [5.334, 7.515, 19.316], [7.36, 6.688, 23.255], [0.094, 7.842, 17.468], [7.355, 1.26, 20.818], [5.608, 1.541, 22.701], [2.558, 9.39, 17.908], [5.577, 9.287, 18.109], [0.572, 6.225, 19.558], [5.672, 5.166, 14.696], [7.365, 3.991, 16.81], [3.85, 0.206, 22.534], [7.352, 0.205, 22.546], [5.607, 7.942, 23.121], [5.284, 7.426, 13.04], [3.852, 3.557, 20.521], [9.032, 1.913, 18.914], [2.282, 1.54, 19.085], [3.862, 9.128, 23.837], [9.158, 5.588, 18.21], [9.11, 1.537, 22.717], [10.197, 0.138, 18.892], [7.564, 0.085, 14.222], [3.954, 0.254, 18.785], [3.87, 5.5, 21.517], [3.803, 6.291, 19.636], [2.109, 1.541, 22.699], [7.317, 6.73, 19.503], [2.098, 7.034, 21.32], [7.069, 3.663, 14.759], [4.039, 0.976, 20.704], [3.282, 9.6, 15.068], [7.4, 0.889, 16.705], [2.102, 2.61, 20.896], [5.62, 4.514, 22.014], [5.547, 1.789, 18.825], [0.349, 0.203, 22.544], [5.6, 7.033, 21.315], [3.86, 6.686, 23.258], [6.082, 9.486, 15.085], [0.355, 9.123, 23.846], [8.562, 9.414, 18.581], [7.21, 9.373, 16.986], [7.349, 9.126, 23.846], [2.882, 0.862, 12.754], [2.119, 4.511, 22.016], [0.36, 6.682, 23.264], [7.322, 3.708, 20.176], [7.375, 5.498, 21.517], [0.365, 3.581, 20.493], [8.702, 9.467, 15.31], [2.29, 6.637, 17.581], [5.609, 9.606, 21.985], [7.297, 2.321, 18.044], [8.032, 5.505, 13.994], [0.543, 5.507, 17.445], [9.343, 7.505, 19.196], [5.618, 2.56, 20.913], [2.106, 7.937, 23.126], [0.478, 1.221, 14.241], [3.958, 4.054, 16.601], [0.197, 1.048, 20.699], [9.113, 7.03, 21.319], [9.103, 9.601, 22.0], [2.134, 7.787, 19.4], [6.257, 1.136, 12.426], [1.054, 3.677, 17.238], [5.538, 2.419, 15.158], [10.347, 7.11, 13.023], [0.464, 0.646, 17.222], [4.598, 5.665, 16.172], [5.158, 7.726, 11.195], [5.641, 6.297, 17.577], [3.416, 1.514, 16.723], [3.816, 7.189, 15.533], [7.447, 5.822, 17.555], [6.442, 5.881, 13.079], [7.962, 7.467, 16.716], [6.717, 3.767, 12.643], [9.696, 7.927, 15.813], [2.939, 2.837, 14.491], [4.644, 8.467, 14.462], [9.884, 5.547, 13.844], [3.854, 8.894, 19.874], [1.674, 2.0, 17.357]]}, "structure_after_r2SCAN": {"cell_angstrom": [10.5, 10.5, 29.0], "elements": "Si O Si O O O O Si Si Si O Si Si O O O O O Si O O O Si Si O O Si O O Si Si O Si O O O O O Si O O Si O O O O O Si Si O O O O Si Si O O O O O O Si Si O O O O Si O Si O O O Hf Hf O Hf Hf O Hf Hf O O O O O O O O O Hf Hf Hf O O O O O O O Hf Hf Hf Hf O O O O Hf O O O Hf O O Hf O O O O O Hf O O O O O Hf O O O O Hf O Hf Hf Hf Hf O O O O O Hf O O O O O Ga Ga O O O Ga Ga O O Ga O Ga Ga O Ga", "tags": "11111001000011011001110101010110000100111000010100101100000111001011101122211121121121111122211112121112121211111212221211212212111211111211122111111111111111111111", "positions_angstrom": [[7.521, 5.762, 9.899], [0.48, 9.77, 12.169], [1.792, 4.19, 10.737], [4.496, 3.174, 12.374], [7.344, 0.415, 10.016], [4.228, 0.771, 6.101], [3.615, 0.023, 8.456], [10.414, 6.399, 10.224], [8.544, 1.323, 6.217], [1.654, 8.799, 6.721], [7.317, 7.693, 6.198], [6.32, 3.353, 6.253], [3.146, 2.489, 12.899], [7.612, 4.158, 9.597], [10.498, 6.438, 8.642], [6.466, 6.17, 11.112], [8.84, 6.411, 10.554], [3.289, 8.769, 6.552], [4.272, 9.977, 7.071], [5.528, 9.448, 11.125], [2.446, 8.407, 12.684], [7.885, 9.73, 12.437], [1.027, 1.058, 5.932], [6.19, 3.454, 9.155], [3.034, 5.487, 8.118], [5.828, 2.462, 10.343], [7.544, 6.204, 6.841], [0.792, 7.678, 10.633], [8.376, 9.32, 8.081], [5.93, 2.656, 11.939], [10.199, 2.221, 13.432], [3.107, 3.1, 7.227], [0.102, 6.146, 7.062], [7.594, 2.522, 5.668], [7.888, 10.376, 5.801], [10.15, 1.714, 11.846], [9.104, 5.886, 6.534], [1.35, 9.315, 8.263], [4.324, 2.666, 15.676], [9.815, 10.437, 9.9], [0.472, 5.094, 11.018], [2.081, 4.222, 7.762], [1.308, 1.248, 7.538], [0.946, 4.78, 6.755], [2.177, 1.953, 5.154], [1.982, 3.165, 11.968], [8.712, 1.345, 7.861], [6.776, 10.371, 11.428], [7.343, 9.203, 6.801], [6.665, 4.953, 6.26], [10.696, 6.047, 15.464], [1.139, 9.95, 5.674], [8.648, 1.982, 14.081], [3.93, 5.685, 9.437], [8.544, 0.18, 8.985], [5.803, 9.532, 7.193], [6.145, 2.661, 7.731], [0.892, 7.412, 6.413], [7.179, 6.339, 8.42], [10.414, 3.784, 13.647], [1.558, 3.638, 9.214], [0.295, 0.466, 11.034], [2.012, 0.276, 8.649], [4.918, 3.121, 5.416], [3.101, 5.14, 10.727], [10.025, 1.533, 5.572], [1.663, 0.724, 10.174], [0.96, 8.127, 12.163], [5.164, 4.685, 9.15], [3.613, 2.255, 5.927], [4.317, 7.204, 9.739], [1.028, 8.8, 15.007], [2.506, 9.458, 21.897], [9.512, 7.786, 23.028], [0.773, 5.35, 21.419], [0.796, 8.759, 19.697], [9.482, 2.45, 20.844], [2.475, 8.235, 16.265], [9.521, 4.36, 21.925], [2.011, 10.174, 13.769], [5.716, 7.417, 19.24], [7.763, 6.542, 23.156], [0.452, 7.782, 17.348], [7.757, 1.118, 20.73], [6.01, 1.394, 22.602], [2.948, 9.292, 17.832], [5.973, 9.222, 18.084], [0.956, 6.102, 19.445], [5.913, 5.124, 14.638], [7.704, 3.937, 16.729], [4.253, 0.059, 22.435], [7.754, 0.058, 22.446], [6.009, 7.795, 23.021], [5.483, 7.411, 13.033], [4.254, 3.425, 20.432], [9.419, 1.779, 18.819], [2.655, 1.432, 18.994], [4.264, 8.981, 23.738], [9.53, 5.522, 18.085], [9.513, 1.39, 22.618], [10.608, 0.023, 18.799], [7.785, 0.075, 14.218], [4.352, 0.143, 18.697], [4.273, 5.353, 21.418], [4.202, 6.166, 19.537], [2.512, 1.394, 22.6], [7.707, 6.634, 19.4], [2.501, 6.888, 21.221], [7.362, 3.658, 14.676], [4.427, 0.854, 20.61], [3.527, 9.56, 14.952], [7.747, 0.825, 16.637], [2.505, 2.474, 20.81], [6.023, 4.367, 21.915], [5.946, 1.688, 18.747], [0.752, 0.056, 22.445], [6.003, 6.887, 21.215], [4.262, 6.54, 23.158], [6.348, 9.458, 15.113], [0.758, 8.976, 23.746], [8.957, 9.316, 18.516], [7.59, 9.313, 16.948], [7.752, 8.979, 23.746], [3.133, 0.906, 12.69], [2.522, 4.364, 21.916], [0.763, 6.536, 23.164], [7.722, 3.574, 20.056], [7.778, 5.351, 21.417], [0.768, 3.449, 20.402], [8.982, 9.43, 15.207], [2.631, 6.554, 17.475], [6.011, 9.459, 21.886], [7.686, 2.266, 17.973], [8.249, 5.513, 13.911], [0.908, 5.411, 17.321], [9.736, 7.403, 19.109], [6.012, 2.418, 20.82], [2.508, 7.79, 23.026], [0.739, 1.234, 14.148], [4.289, 4.004, 16.575], [0.593, 0.92, 20.611], [9.515, 6.883, 21.22], [9.506, 9.454, 21.9], [2.53, 7.66, 19.313], [6.355, 1.143, 12.434], [1.38, 3.571, 17.149], [5.839, 2.393, 15.07], [10.478, 7.174, 13.01], [0.855, 0.531, 17.12], [4.886, 5.631, 16.139], [5.202, 7.704, 11.208], [6.006, 6.252, 17.486], [3.788, 1.447, 16.649], [4.124, 7.176, 15.521], [7.811, 5.772, 17.454], [6.619, 5.855, 13.03], [8.312, 7.409, 16.598], [6.94, 3.743, 12.58], [10.016, 7.883, 15.685], [3.18, 2.824, 14.496], [4.941, 8.458, 14.465], [10.094, 5.552, 13.763], [4.23, 8.777, 19.814], [2.042, 1.907, 17.27]]}, "run_times": ["melt and quench of 2 cells with the learned potential PET-MAD, 64 runs (164 atoms): 2,658 to 6,344 s each on 4 vCPUs (AMD EPYC, Intel Xeon).", "r²SCAN relaxation, 128 runs (164 atoms): 89 to 1,094 s each on 16 vCPUs (AMD EPYC, Intel Xeon).", "HSE06 single point, 4 runs (164 atoms): 358 to 728 s each on 16 vCPUs (AMD EPYC, Intel Xeon)."]}